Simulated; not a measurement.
{"formula": "Cs5SbS4F2", "space_group": "Amm2", "property": "Bader charges", "method": {"name": "r²SCAN+rVV10, with Bader's analysis of the density", "program": "our DFT code", "known_error": "In our tests on over 100 crystals, our DFT code's and VASP's mean charges of an element differed by 0.01 e in the median, and by about 0.3 e at most, in perchlorates, where our DFT code's match a calculation with all the electrons."}, "notes": ["A Bader charge is not an oxidation state: in a salt it's usually smaller, and in an alloy it also counts how the atoms share the space.", "Our own script averages the atoms' charges, and gives any maximum of the density on a bond between two like atoms of a non-metal or metalloid to those atoms.", "The values leave out spin–orbit coupling.", "The remaining notes are on the crystal's structure and ground state.", "The gap in r²SCAN+rVV10 is typically 20 to 30% too narrow, by our tests."], "structure": {"cell": {"a": 9.03, "b": 12.32, "c": 7.836}, "sites": [["Cs", "2a", 0, 0, 0], ["Cs", "8f", 0.2263, 0.1992, 0.3934], ["Sb", "2b", 0.5, 0, 0.8947], ["S", "4c", 0.288, 0, 0.7218], ["S", "4e", 0.5, 0.1503, 0.0766], ["F", "4d", 0, 0.2128, 0.1303]], "relaxed_in": "r²SCAN+rVV10", "starting_structure": "a calculated one from the Alexandria database"}, "values": {"mean_charges_e": {"Cs": 0.85, "Sb": 1.68, "S": -1.03, "F": -0.89}, "mean_basin_volumes_Å3": {"Cs": 38.8, "Sb": 19.5, "S": 39.7, "F": 18.9}}, "ground_state": {"method": "r²SCAN+rVV10", "program": "our DFT code", "energy_above_hull_meV_per_atom": 73, "magnetic_order": "none"}, "notes_on_the_results": {"notes": ["The basins leave out 6% of the cell, where the density is under 0.001 electrons per bohr³."]}, "run_times": {"this_property": ["Our DFT code, r²SCAN+rVV10 single point with Bader charges (12 atoms, 96 k-points): 43 s on 4 vCPUs (Intel Xeon)."]}}